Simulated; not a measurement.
{"formula": "Y7C2Sb3", "space_group": "Cmmm", "property": "magnetic ground state among collinear orders", "method": {"name": "r²SCAN", "program": "dft", "known_error": "On metals with no moment on V to Ni or in an f shell in our tests, it told rightly whether a magnet has a net moment or is an antiferromagnet in 4 of 7, gave moments to 7 of 18 that have no magnetic order, and made weak magnets' moments several times too large. Its competing phases and elements may have used any of our builds. Put on one zero, their energies agreed within 0.13 meV per atom in nine of ten, but about one magnetic run in fifty ended in another state."}, "notes": ["The moments are spins alone, and a site's is that within a sphere whose radius is about 0.4 of its atom's shortest bond.", "A label such as Y2 counts that element's sites, in the structure's order.", "The values with spin–orbit coupling rest on a further run, with no atom moved and the spins started along c. All the others leave it out.", "r²SCAN can give a metal moments that are too large, or that the real one lacks, and can choose the wrong order."], "caution": "Some of these results are doubtful; see the notes after them.", "structure": {"cell": {"a": 4.872, "b": 24.842, "c": 4.788}, "sites": [["Y", "2a", 0, 0, 0], ["Y", "4i", 0, 0.1995, 0], ["Y", "4i", 0, 0.4013, 0], ["Y", "4j", 0, 0.0975, 0.5], ["C", "4i", 0, 0.0987, 0], ["Sb", "2c", 0.5, 0, 0.5], ["Sb", "4j", 0, 0.3135, 0.5]], "relaxed_in": "r²SCAN", "starting_structure": "a calculated one from the Alexandria database"}, "values": {"magnetic_order": "antiferromagnetic", "kind_of_order_is_decided_in_this_method": false, "net_moment_μB_per_formula_unit": 0.0, "site_moments_μB": {"Y2": [0.18, -0.18], "Y3": [0.04, -0.04]}, "with_spin_orbit": {"sizes_of_spin_moments_μB": {"Y": {"from": 0.0, "to": 0.19}}}, "without_it_on_the_same_k_points": {"sizes_of_spin_moments_μB": {"Y": {"from": 0.0, "to": 0.19}}}, "list_of_orders": [{"order": "the ground state's order (spins opposed in none of the Y2–Y2 pairs at 4.79 Å and all at 9.90 Å)", "energy_meV_per_magnetic_atom": -4.8}, {"order": "parallel spins", "energy_meV_per_magnetic_atom": 0}, {"order": "spins opposed in all of the Y2–Y2 pairs at 4.79 Å and all at 9.90 Å", "energy_meV_per_magnetic_atom": 10.5}, {"order": "spins opposed in all of the Y2–Y2 pairs at 4.79 Å and none at 9.90 Å", "energy_meV_per_magnetic_atom": 13.7}]}, "ground_state": {"method": "r²SCAN", "program": "dft", "energy_above_hull_meV_per_atom": 94}, "notes_on_the_results": {"notes": ["By their coarse meshes of k-points, the list's energies can be several meV off.", "The magnetic order is undecided, since the lowest states are too close to rank with confidence. One of them has a net moment of 1.4 μB per formula unit, and the values are for another. Spins are parallel out to 9.74 Å, and opposed in all of the Y2–Y2 pairs at 9.91 Å and in none at 10.20 Å. The spins form (010) layers 2.5 to 9.9 Å apart, two up and two down.", "This is the lowest state found from 13 collinear starts. The list's distances and energies, per magnetic atom, are from rougher runs with fewer k-points, on the structure relaxed from parallel spins. With the two compared states relaxed and with the full k-points, this state lies 2.8 meV per magnetic atom below parallel spins. The list leaves out the state without moments, which lies at +41. The atoms that count as magnetic here are 2/7 of the Y."]}}